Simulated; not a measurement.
{"formula": "Sc4SiTe3", "space_group": "P2/c", "property": "surface energy and work function", "of": {"face": "(1 0 0)", "termination": "half a plane of Te, with 2 Sc at 1.87 Å beneath it as cut"}, "method": {"name": "r²SCAN on a slab", "program": "dft", "known_error": "In our r²SCAN tests, work functions were 0.2 eV too low on average and up to 0.7 (37 faces of 16 crystals), and five elements' mean surface energies within 21% of measurement; compounds' are untested."}, "notes": ["The surface stress is rough: in our test on one face of a metal, it went from 0.8 to 1.9 N/m with the mesh and the thickness.", "The cut leaves half of one plane on each side, and a face that ends in a whole plane can have very different values.", "The cut breaks 20.7 Sc–Te (2.89 to 3.20 Å) bonds per nm², for the two new faces together.", "The slab is bare and stoichiometric. A learned potential (PET-OMat) chose its cut and starting positions, from which r²SCAN relaxed it. A reconstruction may have been missed, and no other thickness was tried.", "The values leave out spin–orbit coupling."], "structure": {"cell": {"a": 7.151, "b": 8.225, "c": 7.041, "beta": 109.16}, "sites": [["Sc", "4g", 0.2177, 0.1111, 0.0017], ["Sc", "4g", 0.2286, 0.3428, 0.4744], ["Si", "2e", 0, 0.1166, 0.25], ["Te", "2e", 0, 0.619, 0.25], ["Te", "2f", 0.5, 0.3802, 0.25], ["Te", "2f", 0.5, 0.8774, 0.25]], "relaxed_in": "r²SCAN", "starting_structure": "a calculated one from the Alexandria database", "slab": {"atoms": 32, "thickness_A": 13.5, "surface_cell": {"a": 7.04, "b": 8.22, "gamma": 90.0}}}, "values": {"surface_energy_J_per_m2": 0.9, "work_function_eV": 4.52, "tensile_surface_stress_averaged_over_directions_N_per_m": 0.4, "outer_atoms_move_out_from_slab_middle_A": {"Te": {"least": -0.09, "greatest": 0.03}}}, "ground_state": {"method": "r²SCAN", "program": "dft", "energy_above_hull_meV_per_atom": 5, "magnetic_order": "none"}, "run_times": {"this_property": ["The learned potential PET-OMat, first guess at the structure, which DFT may not use (16 atoms): 8 s on 4 vCPUs (Intel Xeon).", "The learned potential PET-OMat, screening and relaxations of candidate slabs, 4 runs (at most 112 atoms): from 33 s (1 face) to 2.7 min (14 faces) on 16 vCPUs, summing to 4.7 min.", "r²SCAN relaxation in a fixed cell, 2 runs (32 atoms, cell with vacuum, 5 steps): 54 s (25 k-points) and 61 s (36 k-points) on 16 vCPUs (AMD EPYC).", "r²SCAN single point, 4 runs: from 1.7 min (16 atoms, 588 k-points) to 6.9 min (32 atoms, 49 k-points, cell with vacuum) on 4 vCPUs (Intel Xeon), summing to 15 min.", "r²SCAN relaxation in a fixed cell (32 atoms, 30 k-points, cell with vacuum, 4 steps): 48 s on 16 vCPUs (AMD EPYC).", "r²SCAN single point, 2 runs: 35 s (16 atoms, 560 k-points) and 75 s (32 atoms, 56 k-points, cell with vacuum) on 16 vCPUs (AMD EPYC).", "Together these used 3.5 vCPU-hours.", "These runs were for 3 cuts of its faces together."]}}